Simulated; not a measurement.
{"formula": "Ca2RhIr4B4", "space_group": "Fmmm", "property": "optical response and colour of a metal", "method": {"name": "r²SCAN", "program": "dft", "known_error": "In our tests on 21 metals, its reflectance near 633 nm missed the measured one by 4 percentage points in the median, but by 19 to 28 in copper, TiN and AuAl₂, and in an earlier test by 38 in VN."}, "notes": ["The spectrum is that of independent particles, without local fields or spin–orbit coupling. The free electrons' damping isn't calculated, but taken as 0.1 eV. The transitions between bands are smeared by 0.1 eV, and their lifetimes, which would smooth peaks and dips, are left out.", "A reflectance is a flat surface's at normal incidence, and the colour is that of its mirror reflection in daylight. They and ε are means over polarisations. The film is free-standing and has that mean ε, and the sunlight is AM1.5G. The sphere is far smaller than the wavelength, and a value for a range is a mean over photon energy.", "The lowest plasmon is taken as the first energy at which ε₁ rises through zero with an ε₂ under 2, or under 5 if that zero is sharp. The strongest peak of energy loss can lie far higher. Over 8 eV ε₁ often grazes zero, so the plasmon can be many eV wide, and another zero could have counted. Its energy hasn't been tested against measurement."], "values": {"unscreened_plasma_energy_of_free_electrons_eV": 3.43, "least_unscreened_plasma_energy_over_polarisations_eV": 3.2, "polarisation_of_plasmon_and_onset": "along c", "lowest_plasmon_eV": 18.61, "interband_onset_eV": null, "reflectance_percent": {"450 nm": 43, "550 nm": 48, "633 nm": 49, "650 nm": 49}, "permittivity_at_633_nm": {"ε1": 4.5, "ε2": 17}, "interband_ε2": {"0.5 eV": 24, "0.75 eV": 17, "1 eV": 16, "1.25 eV": 19, "1.5 eV": 22, "2 eV": 16, "3 eV": 12, "5 eV": 7.8}, "colour_CIELAB": {"L*": 75, "a*": -2, "b*": 4, "C*": 4}, "sunlight_absorbed_by_an_opaque_piece_percent": 51, "daylight_through_a_10_nm_film_percent": 26, "width_of_hyperbolic_range_eV": 0.0, "absorption_of_a_small_sphere_in_water_um2_per_um3": {"400 to 700 nm": 16, "700 to 1350 nm": 4.9}, "mean_interband_ε2_from_800_to_2500_nm": 19}, "structure": {"cell": {"a": 5.51, "b": 9.783, "c": 11.275}, "sites": [["Ca", "8i", 0, 0, 0.3594], ["Rh", "4a", 0, 0, 0], ["Ir", "8e", 0.25, 0.25, 0], ["Ir", "8f", 0.25, 0.25, 0.25], ["B", "16m", 0, 0.1606, 0.1311]], "relaxed_in": "r²SCAN", "starting_structure": "a calculated one from the Open Quantum Materials Database"}, "ground_state": {"method": "r²SCAN", "program": "dft", "energy_above_hull_meV_per_atom": 31, "magnetic_order": "none"}, "notes_on_the_results": {"notes": ["The free electrons' plasma energy is 3.43 eV (3.3 along a, 3.2 along b and 3.7 along c). The plasmon is given for light polarised along c, where the crystal conducts best. That polarisation's ε₁ first rises through zero at 0.88 eV, but with an ε₂ of 11 that is too damped to count as a plasmon. The lowest zero that is sharp, or has little loss, is the plasmon at 18.61 eV.", "Up to 8 eV, the mean ε₂ of the transitions between bands has a local peak of 23 at 1.6 eV. For light polarised along c, the ε₂ of the transitions between bands is already over 1 at 0.3 eV, the lowest energy that is looked at, so no onset is given. A clear window, in which it stays under 1 just above the plasmon, is looked for only where the plasmon lies under 5 eV.", "At 633 nm, by axis, ε is 1.2 + 17i along a, −1.0 + 17i along b and 13 + 16i along c. Depending on the polarisation, it reflects 50% along a, 52% along b and 45% along c, a contrast of 7 points.", "The absorption of a small sphere of it in water has no strong, clear peak between 0.5 and 5 eV, but rises to 43 μm² per μm³ by 5 eV. The sphere's plasmon needs ε₁ near −3.5 and a small ε₂.", "From 5.76 eV to 7.81 eV, ε₁ is negative for one polarisation and positive for another, and that is the widest of several such stretches. But to count as hyperbolic it has to be larger in size than ε₂ in both, and no such range is 0.05 eV wide. Within that stretch it comes nearest at 7.21 eV, where ε is −0.62 + 5.8i along a, 2.1 + 6.8i along b and −2.0 + 6.4i along c."]}, "run_times": {"this_property": ["r²SCAN single point with independent-particle optics (11 atoms, 8×8×8 k-mesh, 142 bands, k·p interpolation between the k-points): 2.8 min on 4 vCPUs (AMD EPYC)."]}}